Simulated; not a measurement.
{"step": "Mo((CH3)3CN)2(N(CH3)2)2* → Mo((CH3)3CN)2(CH3NCH2)(N(CH3)2)* + H*", "covered_by": "Si*, 9 in the cell, or 5.4 a nm²", "face": "Mo(321)", "about": "Part of a network of reactions for the thermal atomic layer deposition of Mo on itself. The slab was cut from the crystal at rev-vdW-DF2's lattice (a = 3.149 Å), and is 8.2 Å thick, with its lowest 45% of atoms held. It has narrow (110) terraces, between close-packed steps. In rev-vdW-DF2's tests of this slab with Cl, CO and an adatom, a finer k-mesh than the energies' moved an energy of adsorption by up to 0.02 eV (0.9%), a wider cell (where the site was the same) by 0.010 eV (0.5%), and more held layers by 0.007 eV (0.4%), where the percentages are of those energies' mean size.", "method": "Plane-wave PAW DFT in our DFT code. rev-vdW-DF2 made the structures and vibrations, from starts that learned potentials proposed, and r²SCAN+rVV10, optB88-vdW and RPBE are single points on those structures. optB88-vdW is close kin to rev-vdW-DF2, so their agreement shows little. RPBE has no dispersion, so it binds large fragments too weakly, to the slab and to each other. A star marks what is adsorbed. Energies are electronic, with no zero-point energy unless they say so. PET-MAD ran with D3 dispersion. The slab is Mo99, with its lowest 45 atoms held, in a cell of 1.67 nm² by 30 Å, with a dipole correction. Its k-mesh is 2×2 shifted for structures and 2×2 shifted for energies, which are extrapolated from a Gaussian smearing of 0.2 eV. Each energy had a search for lower electronic states. rev-vdW-DF2's also tested for a magnet, and the other methods have spin only where it found one. In a bond or a structure the slab's atoms are marked (s) and the layer's (l), and z is from the slab's highest atom under the layer alone. Atoms count as bonded within 1.22 times the sum of their covalent radii plus 0.1 Å, and hollows of different stacking aren't told apart. Wavenumbers are with the slab held still, so by the reduced mass the stretch of a bond to one of its atoms is too low, by up to about half where that atom is much the lighter. The layer is held still too, so the stretch of a heavy atom's bond to one of its light atoms can be several times too low. The layer serves as the surface. Its atoms stay near their places in the lowest arrangement found in which all touch the slab, and none of the slab's moves by over about 1.8 Å. Each energy is taken against that layer alone. Whatever the equation names is added to the whole layer. Whether such a layer would form, or last at a process's temperature, isn't tested here. Each reactant and product is at its lowest found, in a cell of its own with the whole layer.", "the_layer_alone_in_rev-vdW-DF2": {"copies_by_their_bonds": {"Si to 6 Mo": 9}, "contacts_of_bonding_length_between_copies": {"Si–Si": 9}}, "search": "The learned potential PET-MAD began 18 scans and 40 guesses with the bonds half made, and refined the lowest. DFT tried 2 of its lowest paths, and a lower one may exist. Moves between sites are taken to be faster than the step.", "known_errors": ["Against 15 barriers of small molecules on Ru, Rh, Ir and NiAl, derived from measurements (three are those of functionals that match molecular beams, one of them RPBE), the mean absolute error was 0.41 eV (46% of the mean size) in rev-vdW-DF2, 0.50 (55%) in r²SCAN+rVV10, 0.35 (39%) in optB88-vdW and 0.16 (18%) in RPBE. On average rev-vdW-DF2 put the 7 from the gas 0.56 eV (77%) too low, the 5 splittings on the surface 0.29 eV (31%) too low and the 3 recombinations 0.28 eV (22%) too high. In rev-vdW-DF2, 29 differences between them of over 0.2 eV (0.87 on average) were 58% off, and 86% had the right sign. So rev-vdW-DF2 missed our pass mark (0.2 eV and 25%, with differences under 50% off and 85% right in sign). RPBE met it. Trends between faces are barely tested. No measured case had a halogen, a precursor or a large ligand, or was on Mo or a silicide.", "In all 26 whole reactions that were checked against tabulated enthalpies (of metal halides, carbonyls and RuO₄), all four methods put the way from the gaseous precursor to the film too far uphill, by a mean 1.6 to 1.9 eV a molecule (47% to 57% of the mean size). Their spread doesn't show this error, and how it's shared among the steps is unknown.", "That check is of clean faces. Among spectators only two values were checked, water's binding among O on Ru and CO's barrier to burning among O on Rh (with 0.44 of a layer, against the measured 0.5), and the mean absolute error was 0.18 eV (20% of the mean size) in rev-vdW-DF2, 0.33 (37%) in r²SCAN+rVV10, 0.18 (21%) in optB88-vdW and 0.27 (30%) in RPBE. These are too few for a pass.", "A lower arrangement may exist. A fragment that is no step's reactant has seldom had such a start.", "Of 161 random states and tops on covered faces, a search twice as long from another seed found one lower by over 0.1 eV for 29 (18%), by 1.12 eV at most, and only a higher one for 25. It found one for 1 of the 2 that had none.", "In 14 random cases with no spin in the narrower cells, VASP's r²SCAN+rVV10 gave the saddles' heights over their two ends within 0.008 eV of this program's on average (1.0% of their mean size), and 0.04 eV at worst."], "outcome": "The top is a saddle that was converged on DFT's forces, with a negative curvature along its mode. DFT relaxations from its two sides gave the structures before and after it. Those could stop at 0.05 eV/Å, so either may be a shelf and no true minimum.", "top_above_the_reactants_eV": {"covered": {"rev-vdW-DF2": 0.57, "r²SCAN+rVV10": 0.64, "optB88-vdW": 0.62, "RPBE": 0.58, "range": "0.07 eV, 12% of their mean size (0.07 eV without RPBE)"}, "clean": {"rev-vdW-DF2": 0.54, "r²SCAN+rVV10": 0.57, "optB88-vdW": 0.64, "RPBE": 0.61}}, "top_above_the_free_molecule_eV": {"covered": {"rev-vdW-DF2": -2.33, "r²SCAN+rVV10": -2.71, "optB88-vdW": -2.31, "RPBE": 1.74, "range": "4.45 eV, 196% of their mean size (0.40 eV without RPBE)", "signs": "differ, but only by RPBE's"}, "clean": {"rev-vdW-DF2": -4.43, "r²SCAN+rVV10": -5.14, "optB88-vdW": -4.33, "RPBE": -0.12}}, "rise_of_the_top_from_the_clean_face_eV": {"rev-vdW-DF2": 2.1, "r²SCAN+rVV10": 2.43, "optB88-vdW": 2.02, "RPBE": 1.86, "range": "0.57 eV, 27% of their mean size (0.41 eV without RPBE)", "signs": "agree"}, "rates": {"about": "By transition-state theory, at kT/h over the highest in free energy of the top and the two sides, with no tunnelling, diffusion or count of equivalent paths. Where two fragments meet, a constant is per site, and is to be multiplied by both coverages. The adsorbate's atoms vibrate harmonically on a rigid slab, with imaginary modes and those under 50 cm⁻¹ raised to that, which understates the entropy of what is loosely bound. They leave out the layer's own vibrations and the entropy of its arrangements. The products apart have no energy here, so no rise to them is counted.", "°C": [200, 300, 400], "forward": {"rev-vdW-DF2_zero_point_change_to_the_top_eV": -0.18, "rev-vdW-DF2_prefactor_over_the_top_at_300_°C_per_s": "2.7e+13", "log10_rate_constant_per_s": {"rev-vdW-DF2": [9.2, 10.0, 10.6], "r²SCAN+rVV10": [8.5, 9.4, 10.1], "optB88-vdW": [8.6, 9.5, 10.2], "RPBE": [9.1, 9.9, 10.5], "range": [0.7, 0.6, 0.5], "range_without_RPBE": [0.7, 0.6, 0.5]}}, "from_the_gas": {"about": "Of an ideal gas that is trapped at every collision, and then either leaves or takes this step, on 15 sites a nm².", "collisions_per_site_and_s_at_10_Pa": [4500.0, 4100.0, 3700.0], "log10_chance_per_collision": {"rev-vdW-DF2": [0.0, 0.0, 0.0], "r²SCAN+rVV10": [0.0, 0.0, 0.0], "optB88-vdW": [0.0, 0.0, 0.0], "RPBE": [-29.7, -26.5, -24.2], "range": [29.7, 26.5, 24.2], "range_without_RPBE": [0.0, 0.0, 0.0]}}}, "in_rev-vdW-DF2": {"apart": {"Mo((CH3)3CN)2(N(CH3)2)2*": "Mo to 3 Mo and 2 Si; N to 1 Si (×2); N to 1 Mo (×2)"}, "along_the_path": {"before": {"eV_against_the_top_on_the_structures_mesh": -0.57, "parting_C39–H40_Å": 1.1, "bonded": "Mo to 3 Mo and 2 Si; N to 1 Si (×2); N to 1 Mo (×2)"}, "top": {"eV_against_the_top_on_the_structures_mesh": 0.0, "parting_C39–H40_Å": 1.54, "bonded": "Mo to 3 Mo and 2 Si; N to 1 Si (×2); N to 1 Mo (×2); C to 1 Mo; H to 2 Mo"}, "after": {"eV_against_the_top_on_the_structures_mesh": -1.59, "parting_C39–H40_Å": 2.75, "bonded": "Mo to 3 Mo and 2 Si; N to 1 Si (×2); N to 1 Mo (×2); C to 3 Mo; H to 3 Mo"}}, "at_the_top": {"bonds_to_the_slab_Å": {"Mo1–Mo(s)": [2.57, 3.07, 3.08], "Mo1–Si(l)": [2.88, 3.11], "N15–Si(l)": [1.79], "N29–Mo(s)": [2.09], "N34–Si(l)": [1.86], "C39–Mo(s)": [2.35], "H40–Mo(s)": [1.8, 1.97], "N43–Mo(s)": [2.18]}, "own_bonds_Å": {"C2–C6": 1.53, "C6–C7": 1.55, "C6–C11": 1.54, "Mo1–N15": 2.05, "C6–N15": 1.51, "C16–C20": 1.55, "C20–C21": 1.54, "C20–C25": 1.56, "Mo1–N29": 1.99, "C20–N29": 1.51, "Mo1–N34": 2.44, "C30–N34": 1.48, "N34–C35": 1.47, "Mo1–N43": 2.19, "C39–N43": 1.46, "N43–C44": 1.47}, "bader_charge_e": -2.11, "bader_charges_e": {"Mo1": 1.3, "C2": 0.03, "C6": 0.34, "C7": 0.01, "C11": 0.02, "N15": -1.46, "C16": 0.02, "C20": 0.32, "C21": 0.02, "C25": 0.02, "N29": -1.1, "C30": 0.3, "N34": -1.35, "C35": 0.29, "C39": 0.08, "N43": -1.09, "C44": 0.31}, "work_function_eV": {"the_layer_alone": 4.75, "with_it": 3.59}, "wavenumbers_cm-1": "856i 48 72 75 83 97 105 114 131 138 149 156 174 179 182 194 200 213 221 235 251 254 261 271 275 279 285 294 302 317 329 339 344 359 373 391 412 414 427 430 451 480 501 506 511 525 539 550 565 582 755 764 796 843 876 887 892 894 896 909 916 919 934 986 999 1002 1008 1018 1030 1068 1082 1099 1118 1123 1125 1143 1154 1163 1167 1170 1195 1198 1203 1321 1334 1337 1341 1358 1362 1369 1380 1385 1395 1404 1408 1414 1416 1420 1422 1426 1427 1430 1433 1438 1441 1447 1451 1455 1461 1470 1473 1585 2845 2874 2878 2888 2913 2925 2928 2939 2942 2946 2954 2967 2976 2990 2990 2997 3001 3005 3022 3023 3043 3045 3048 3051 3052 3076 3099 3113 3145", "structure_Å": "Mo1 0.00 0.00 2.00; C2 -0.44 -1.65 5.06; H3 -0.71 -2.11 6.02; H4 0.64 -1.44 5.08; H5 -0.97 -0.69 4.98; C6 -0.84 -2.57 3.90; C7 -2.35 -2.84 4.07; H8 -2.92 -1.91 4.27; H9 -2.79 -3.35 3.20; H10 -2.49 -3.49 4.95; C11 -0.17 -3.96 4.04; H12 0.92 -3.93 4.06; H13 -0.49 -4.62 3.23; H14 -0.51 -4.41 4.99; N15 -0.51 -1.90 2.59; C16 0.08 3.98 3.72; H17 0.38 4.75 3.00; H18 0.30 4.36 4.73; H19 -1.00 3.85 3.64; C20 0.91 2.68 3.53; C21 0.69 1.83 4.80; H22 1.21 2.29 5.65; H23 -0.38 1.77 5.05; H24 1.07 0.81 4.67; C25 2.38 3.18 3.47; H26 2.47 4.17 3.95; H27 2.72 3.29 2.42; H28 3.09 2.51 3.97; N29 0.55 1.88 2.30; C30 2.47 -2.13 3.24; H31 2.24 -2.02 4.31; H32 3.54 -2.40 3.15; H33 1.88 -2.94 2.81; N34 2.22 -0.86 2.52; C35 3.12 0.13 3.12; H36 4.17 -0.23 3.11; H37 2.84 0.30 4.17; H38 3.07 1.07 2.56; C39 -3.20 -0.38 2.10; H40 -3.24 -1.25 0.84; H41 -4.10 -0.02 2.64; H42 -2.91 -1.35 2.49; N43 -2.10 0.58 2.18; C44 -2.39 1.50 3.29; H45 -3.41 1.92 3.18; H46 -1.69 2.33 3.27; H47 -2.34 0.98 4.26; Mo(s) 0.04 -0.44 -0.53; Mo(s) -2.04 1.31 0.12; Mo(s) 0.41 2.56 0.33; Si(l) -0.29 -2.68 0.99; Si(l) 2.58 -1.18 0.72; Mo(s) -4.37 -0.06 0.08; Mo(s) -2.33 -1.83 -0.80"}}, "notes": ["In RPBE the reactant lies above the free molecule at this structure, so barriers and rates from that state mean little there."], "doubts": ["Some of these results are doubtful; see the notes after them."], "notes_on_the_results": {"doubts": ["In rev-vdW-DF2 3 of 7 starts of Mo((CH3)3CN)2(N(CH3)2)2* on the clean face didn't stay as they were. The lowest of those became Mo((CH3)3CN)2(N(CH3)2)* + N(CH3)2*, 1.67 eV below the given state, which may be short-lived."]}, "run_times": ["a search for a fragment's layers with the learned potential PET-MAD (139 atoms): 3,934 s on 16 vCPUs (Intel Xeon).", "anneals by molecular dynamics, and relaxations with a learned potential, and not DFT (108 atoms): 83 s on one shared H100.", "relaxations with a learned potential, and not DFT (108 atoms): 2 s on one shared H100.", "rev-vdW-DF2 relaxation of a slab in our DFT code, 2 runs (108 atoms): 119 to 342 s each on 16 vCPUs (AMD EPYC, Intel Xeon).", "rev-vdW-DF2 single point on a slab in our DFT code, with a search for lower electronic states, 4 runs (108 to 155 atoms): 91 to 1,155 s each on 16 vCPUs (AMD EPYC, Intel Xeon).", "a search for a fragment's poses with the learned potential PET-MAD (155 atoms): 2,827 s on 16 vCPUs (AMD EPYC).", "a search for a step's saddles with the learned potential PET-MAD (155 atoms): 1,902 s on 16 vCPUs (AMD EPYC).", "rev-vdW-DF2 search for a saddle and its ends in our DFT code, with the learned potential PET-MAD choosing the steps (155 atoms): 2,571 s on 16 vCPUs (AMD EPYC).", "r²SCAN+rVV10 single point on a slab in our DFT code, with a search for lower electronic states, 2 runs (108 to 155 atoms): 335 to 336 s each on 16 vCPUs (AMD EPYC).", "optB88-vdW single point on a slab in our DFT code, with a search for lower electronic states, 2 runs (108 to 155 atoms): 104 to 134 s each on 16 vCPUs (Intel Xeon).", "RPBE single point on a slab in our DFT code, with a search for lower electronic states, 2 runs (108 to 155 atoms): 66 to 306 s each on 16 vCPUs (Intel Xeon).", "rev-vdW-DF2 force constants of an adsorbate by finite differences in our DFT code, 8 runs (155 atoms): 2,093 to 6,282 s each on 16 vCPUs (AMD EPYC, Intel Xeon)."]}